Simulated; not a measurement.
{"formula": "MgNiP4O12", "space_group": "C2/c", "property": "altermagnetism and spin splitting", "method": {"name": "r²SCAN+U (U = 2.4 eV on Ni)", "program": "dft", "known_error": "Its classing of a given order agreed with a second analysis for all 137 antiferromagnets in our tests, and r²SCAN overstated the largest splitting by 40% in the one metal that we set against photoemission (Yang et al., arXiv:2405.12575)."}, "notes": ["These values belong to the calculated collinear order, which may well not be the real one, and another order would have others.", "A mean splitting is over a k-mesh with points where symmetry allows no splitting, which in our tests made it typically 5% too low, and can hide most of a small one.", "The remaining notes are on the crystal's structure and ground state.", "In our tests on oxides of divalent Mn or Ni, the gap in r²SCAN with a U was mostly too narrow, by up to 1.8 eV.", "r²SCAN+U can choose the wrong magnetic order, or give one to a crystal that really has none."], "caution": "Some of these results are doubtful; see the notes after them.", "structure": {"cell": {"a": 11.687, "b": 8.248, "c": 9.934, "beta": 118.73}, "sites": [["Mg", "4e", 0, 0.554, 0.25], ["Ni", "4c", 0.25, 0.25, 0], ["P", "8f", 0.0093, 0.2382, 0.4774], ["P", "8f", 0.197, 0.0091, 0.6973], ["O", "8f", 0.0293, 0.3811, 0.4035], ["O", "8f", 0.049, 0.2581, 0.9169], ["O", "8f", 0.0745, 0.1064, 0.1507], ["O", "8f", 0.1458, 0.1469, 0.5682], ["O", "8f", 0.2009, 0.4175, 0.8233], ["O", "8f", 0.2341, 0.076, 0.8499]], "relaxed_in": "r²SCAN+U (U = 2.4 eV on Ni)", "starting_structure": "a calculated one from the Materials Project"}, "values": {"is_altermagnet": true, "largest_spin_moment_within_a_sphere_μB": 1.74, "wave_type": "d", "mean_splitting_in_the_top_1_eV_of_filled_states_eV": 0.02, "mean_splitting_in_the_bottom_1_eV_of_empty_states_eV": 0.005, "largest_splitting_in_those_filled_states_eV": 0.157, "is_clearly_below_other_sorts_of_order": false, "best_other_order_less_best_altermagnet_meV_per_magnetic_atom": 0.0}, "ground_state": {"method": "r²SCAN+U", "program": "dft", "energy_above_hull_meV_per_atom": 0, "magnetic_order": "antiferromagnetic"}, "notes_on_the_results": {"notes": ["In the calculated order, spins are opposed in all of the Ni–Ni pairs at 5.56 Å and in all at 6.46 Å. The real crystal's pattern can be another.", "It is an altermagnet, of d-wave type. No translation or inversion takes one spin's atoms to the other's, but a twofold rotation does. So the two spins' bands are split, with a sign that changes across two surfaces through Γ. Of the orders that were searched, the best that isn't an altermagnet lies within 0.5 meV per Ni of it, which is too close to rank. That compares the best order of each sort on the structure and k-points of the search's rougher runs, and so leaves out what each gains by relaxing. An order that alternates from cell to cell is no altermagnet. For each of the 5 distinct ways to double the cell, the one that is most like this order was also run, with no atom moved from this order's own relaxed structure. The lowest of those, which alternates across the (001) planes, lies 1.1 meV per Ni higher. The energy that is given for the best other order counts the lowest of the doubled cells too.", "The splittings leave out spin–orbit coupling, and are between each band and the same band of the other spin at its k-point. The largest splitting found in the top 1 eV of the filled states is 0.16 eV, between −0.58 and −0.42 eV from the valence top, at a point near k = (0.53, 0.22, −0.08). Bands are paired in order of energy, which understates a splitting where they cross. Here k is in the reciprocal axes of the conventional cell."]}, "run_times": {"this_property": ["r²SCAN+U single point, 6 runs (spin-polarised): from 32 s (36 atoms, 4×4×4 k-mesh) to 61 s (72 atoms, 32 k-points) on 16 vCPUs (AMD EPYC), summing to 5.0 min."]}}